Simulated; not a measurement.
{"formula": "MgCoAl3", "space_group": "Pnma", "property": "orbital make-up of the electronic states", "method": {"name": "r²SCAN, with Löwdin's projections of the states", "program": "our DFT code", "known_error": "In our tests on 61 crystals, our DFT code and VASP agreed within 0.05 eV on a centre and 1 point on a share nine times in ten, but another choice of orbitals often changes a share by 10 to 60% of itself, and typically moves a centre by 0.1 eV, or by 0.3 for an early metal's d and 0.7 for a metal's p."}, "notes": ["Our DFT code projects the states on free atoms' orbitals, made orthogonal by Löwdin's method, and our own script averages over energy, so counts and shares are approximate.", "A shell's centre is the mean energy of the middle 80% of its filled states, over all its element's atoms, and its marks are the means around their 10% and 90% points. Its count includes its share of the bonds, so a formally empty shell has one too.", "Energies are from the Fermi level, and states are counted down to −12 eV, or −17 for Al 3p. A shell may have gaps between its marks, so its centre is a mean and needn't be a level. Weight in a distant band can pull a mark far out, and the centre too.", "Densities of states are of both spins, and are converged to about 5%, except beside narrow peaks and in dips. Those at the Fermi level are averaged over about 0.1 eV, so beside a steep edge they take in its tail.", "The rest of the states lies in shells that aren't named, such as most elements' outer s, or in no orbital, as between the atoms. Most metals' empty p shells aren't projected on, so their neighbours' counts and shares take in part of that weight.", "The remaining notes are on the crystal's structure and ground state.", "r²SCAN puts the magnetic metals Cr, Fe and Co too low in energy beside many of their compounds, so one that has been made can seem unstable, most of all where that element is among its competing phases."], "values": {"filled_shells": {"Co 3d": {"electrons_per_atom": 8.2, "centre_eV": -1.67, "lower_mark_eV": -3.1, "upper_mark_eV": -0.5}, "Al 3p": {"electrons_per_atom": 2.4, "centre_eV": -3.59, "lower_mark_eV": -7.6, "upper_mark_eV": -0.6}}, "states_at_the_fermi_level_per_eV_per_atom": 0.6, "mean_states_per_eV_per_atom_in_ranges_from_the_fermi_level": {"−1.5 to 0 eV": 0.69, "−0.3 to 0 eV": 0.66, "0 to 0.3 eV": 0.42, "0 to 1.5 eV": 0.33}, "shares_at_the_fermi_level_percent": {"Al 3p": 45, "Co 3d": 36, "the rest": 19}, "states_at_the_fermi_level_per_eV_per_atom_of_its_element": {"Co 3d": 1.07, "Al 3p": 0.45}}, "structure": {"cell": {"a": 8.122, "b": 3.796, "c": 10.429}, "sites": [["Mg", "4c", 0.1731, 0.25, 0.0111], ["Co", "4c", 0.1445, 0.25, 0.6372], ["Al", "4c", 0.041, 0.25, 0.418], ["Al", "4c", 0.3255, 0.25, 0.2761], ["Al", "4c", 0.418, 0.25, 0.7206]], "relaxed_in": "r²SCAN", "starting_structure": "a calculated one from the Alexandria database"}, "ground_state": {"method": "r²SCAN", "program": "our DFT code", "energy_above_hull_meV_per_atom": 114, "magnetic_order": "none"}, "notes_on_the_results": {"notes": ["Within 1.5 eV of the Fermi level the density of states, per eV and atom and averaged over about 0.1 eV, is highest (1.17) at the lower end of that range. Within 1.5 eV of the Fermi level it is lowest (0.25) at +0.50 eV."]}, "run_times": {"this_property": ["Our DFT code, r²SCAN single point with density of states (20 atoms, 180 k-points, 952-point k-mesh for the density of states): 23 s on 16 vCPUs (AMD EPYC)."]}}